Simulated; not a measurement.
{"formula": "ReH2Br6", "space_group": "P2_1/c", "property": "electric field gradients and quadrupole couplings", "method": {"name": "r²SCAN+rVV10", "program": "dft", "known_error": "In our tests on 74 crystals, none a known magnet or with a U, 83 quadrupole couplings lay typically 10% from the measured ones, but small ones can be far off, and in four salts with nearly degenerate d orbitals Fe's Mössbauer splittings were mostly 1.6 to 3 times too large."}, "notes": ["The gradients are for atoms at rest. Vzz is the tensor's principal value of largest size. A coupling is the size of eQVzz/h, for the isotope's tabulated quadrupole moment Q (Stone, IAEA, INDC(NDS)-0833, 2021). A site's number counts its element's sites in the structure's order. The gradients are calculated with harder PAW data than usual, which can change the gradients at elements other than Re by about a tenth.", "Spin–orbit coupling is left out, which can move the gradients at and beside Re. In our tests it moved some heavy elements' by next to nothing, and Bi's in Bi₂Se₃ by over half.", "The gradients are those of the magnetic state, whose order, uneven filling of the orbitals or slight distortion can give a site a gradient or an asymmetry that the structure's symmetry forbids. Where it makes a site's atoms differ, the largest is given. An NQR line leaves out the hyperfine field of that order, which would split it.", "Our tests had no ²H.", "The remaining notes are on the crystal's structure and ground state.", "Without a U, the gap in r²SCAN+rVV10 of a compound with moments on an open d shell can be several times too narrow.", "With spin–orbit coupling a gap in r²SCAN+rVV10 is usually too narrow, so it needn't be nearer the real one than the gap without.", "The magnetic orders were compared without spin–orbit coupling, which is strong on Re, and can change which is lowest.", "r²SCAN+rVV10 can choose the wrong magnetic order, or give one to a crystal that really has none."], "structure": {"cell": {"a": 5.832, "b": 6.59, "c": 12.665, "beta": 115.61}, "sites": [["Re", "2a", 0, 0, 0], ["H", "4e", 0.4311, 0.2247, 0.9218], ["Br", "4e", 0.0622, 0.6621, 0.3395], ["Br", "4e", 0.2551, 0.1918, 0.4945], ["Br", "4e", 0.4012, 0.6641, 0.6532]], "relaxed_in": "r²SCAN+rVV10", "starting_structure": "a calculated one from the Alexandria database"}, "values": {"sites": {"Re": {"Vzz_1e21_V_per_m2": -23.1, "asymmetry": 0.07, "Vzz_axis": "towards a neighbouring Br", "isotope": "187Re", "quadrupole_coupling_size_MHz": 1082, "highest_NQR_line_MHz": 324}, "H": {"Vzz_1e21_V_per_m2": 0.46, "asymmetry": 0.05, "isotope": "2H", "quadrupole_coupling_size_MHz": 0.032, "highest_NQR_line_MHz": 0.024}, "Br1": {"Vzz_1e21_V_per_m2": 29.4, "asymmetry": 0.07, "isotope": "79Br", "quadrupole_coupling_size_MHz": 219, "highest_NQR_line_MHz": 110}, "Br2": {"Vzz_1e21_V_per_m2": -34.0, "asymmetry": 0.68, "isotope": "79Br", "quadrupole_coupling_size_MHz": 253, "highest_NQR_line_MHz": 136}, "Br3": {"Vzz_1e21_V_per_m2": -36.5, "asymmetry": 0.62, "isotope": "79Br", "quadrupole_coupling_size_MHz": 272, "highest_NQR_line_MHz": 145}}}, "ground_state": {"method": "r²SCAN+rVV10", "program": "dft", "energy_above_hull_meV_per_atom": 21, "magnetic_order": "antiferromagnetic"}, "notes_on_the_results": {"notes": ["Among the atoms of Re, Vzz lies along 2 different directions.", "By Löwdin's projections, Re's d orbitals hold 5.47 electrons, and dxy + dx²−y² − (dxz + dyz)/2 − dz² is −0.11, with z along the axis of Vzz. These counts move charge from anions to cations, so they compare only between sites with like neighbours, and to about 0.03 electron. A positive imbalance makes Vzz more positive, but uneven p orbitals, which aren't counted, often outweigh it."]}, "run_times": {"this_property": ["r²SCAN+rVV10 single point with electric field gradients (36 atoms, 48 k-points, spin-polarised, 800 eV cutoff): 6.0 min on 16 vCPUs (Intel Xeon).", "r²SCAN+rVV10 single point (36 atoms, 48 k-points, spin-polarised): 62 s on 16 vCPUs (Intel Xeon).", "Together these used 1.9 vCPU-hours."]}}